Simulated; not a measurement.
{"formula": "Ho4GaSbS9", "space_group": "Aea2", "property": "effective masses", "method": {"name": "r²SCAN without spin–orbit coupling or phonons, as the bare bands' conductivity masses, averaged over each edge's carriers at 300 K", "program": "Our DFT code and BoltzTraP2 26.3.1"}, "notes": ["A carrier's mass is the harmonic mean over directions.", "The distance to the next band is the least at one k-point, among the states within 0.1 eV of the edge.", "Spin–orbit coupling on its heavy atoms can change the masses markedly.", "Real 4f levels, which are left out, can lie within the gap, and then take the place of a band edge.", "Coordinates of k are in the reciprocal axes of the conventional cell.", "The remaining notes are on the crystal's structure and ground state.", "Ho is calculated as trivalent, with its 4f electrons held in the core, so their moment and levels are left out. Its PAW file is pslibrary's, regenerated with an added f projector that was set by agreement with VASP.", "The gap in r²SCAN is usually too narrow, but the 4f levels that are left out, above all Pr's and Tb's, can really lie inside a wide gap, and make the real one narrower still.", "The ground state's values with spin–orbit coupling are our DFT code's without it, plus the changes that VASP finds in r²SCAN, since our DFT code can't add it with our PAW files that hold 4f electrons in the core."], "caution": "Some of these results are doubtful; see the notes after them.", "structure": {"cell": {"a": 13.445, "b": 13.798, "c": 14.046}, "sites": [["Ho", "8b", 0.0994, 0.1713, 0], ["Ho", "8b", 0.1039, 0.109, 0.4541], ["Ho", "8b", 0.1873, 0.1656, 0.7192], ["Ho", "8b", 0.189, 0.3899, 0.4923], ["Ga", "8b", 0.0899, 0.3944, 0.2271], ["Sb", "8b", 0.1144, 0.4203, 0.7632], ["S", "4a", 0, 0, 0.0086], ["S", "4a", 0, 0, 0.6333], ["S", "8b", 0.0153, 0.1926, 0.8196], ["S", "8b", 0.0696, 0.2541, 0.5748], ["S", "8b", 0.0822, 0.095, 0.2577], ["S", "8b", 0.0994, 0.4093, 0.9369], ["S", "8b", 0.1887, 0.2998, 0.1321], ["S", "8b", 0.1964, 0.4866, 0.3165], ["S", "8b", 0.244, 0.2318, 0.3877], ["S", "8b", 0.2461, 0.0577, 0.0715]], "relaxed_in": "r²SCAN", "starting_structure": "a measured one from the Crystallography Open Database"}, "values": {"electron_mass_mₑ": 3.1, "electron_masses_by_direction_mₑ": {"along b": 2.0, "along c": 2.8, "along a": 9.1}, "electron_density_of_states_mass_mₑ": 3.4, "effective_density_of_conduction_states_at_300_K_per_cm3": 1.5e+20, "conduction_bottom_at": "zone-boundary point k = (0, 0, 1)", "distance_to_the_next_conduction_band_eV": 0.0, "hole_mass_mₑ": 2.3, "hole_masses_by_direction_mₑ": {"along a": 1.4, "along b": 2.4, "along c": 5.6}, "hole_density_of_states_mass_mₑ": 4.8, "effective_density_of_valence_states_at_300_K_per_cm3": 2.6e+20, "valence_top_at": "near k = (0.33, 0, 0)", "distance_to_the_next_valence_band_eV": 0.0}, "ground_state": {"method": "r²SCAN", "program": "our DFT code", "energy_above_hull_meV_per_atom": 0, "magnetic_order_without_4f_moments": "none"}, "notes_on_the_results": {"on_the_method": {"known_error": "We have no test on bands as narrow as its electrons', whose masses depend strongly on the functional, and whose real carriers often hop as small polarons."}}, "run_times": {"this_property": ["Our DFT code, r²SCAN single point with band energies, 7 runs (60 atoms, 8 k-points): from 13 s (bands at 1 k-point) to 18 min (bands at 320 k-points) on 16 vCPUs, summing to 46 min.", "BoltzTraP2, band interpolation and Boltzmann transport (60 atoms, 18 bands, 537 irreducible k-points): 9 s on 4 vCPUs (Intel Xeon).", "Together these used 12 vCPU-hours."]}}